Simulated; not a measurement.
{"formula": "NaAgPuCl5", "space_group": "C2/c", "property": "relaxed structure and formation energy", "method": {"name": "r²SCAN+rVV10", "program": "dft", "known_error": "On compounds of Pa to Cm in our tests, with or without rVV10, it missed over 50 measured formation enthalpies by 0.07 to 0.08 eV per atom and 147 volumes by 2.2% on average."}, "notes": ["A learned potential took the relaxation's first steps, and DFT finished it. No distortion of lower symmetry was looked for, except any that an order of spins or orbitals brings, so the crystal may be unstable against one.", "The values with spin–orbit coupling rest on a further run, with no atom moved and the spins started along c. All the others leave it out. With Pa to Cm we haven't tested the coupling's effect on the formation energy against measurement, and it can differ much between functionals and between programs.", "The hull is built from a list of measured and predicted phases of these elements, in the same method. Most of those were relaxed by a learned potential and then loosely by DFT, which in a few left the potential's cell as it was.", "In our tests the cohesive energies of 22 transition metals missed by 0.4 eV per atom on average, and a compound carries its elements' errors in proportion.", "In our tests the cohesive energies of Th to Cm missed by up to 1 eV per atom.", "The density takes Pu's mass number as 244.", "A label such as Cl1 counts that element's sites, in the structure's order.", "The formation energy is relative to bcc Na, fcc Ag, distorted δ-Pu (not its usual form, antiferromagnetic in r²SCAN+rVV10, unlike the real metal) and Cl₂ molecules.", "Our list of phases has no other structure of this formula, so none was compared.", "A partly filled 5f shell has several states in r²SCAN, and a calculation can end in one that is up to 0.1 eV per atom above the lowest, with another gap and another ranking of the magnetic orders.", "The moments on plutonium are the spins alone, without the orbital moment, which opposes the spin and is usually as large or larger. The real moments on plutonium, and their order, may be quite different, or they may vanish. With five 5f electrons plutonium's real moment is about 1 μB at most, and with six it is zero, so a larger spin here doesn't mean a larger real moment.", "Plutonium has no stable isotope, so this crystal is radioactive.", "With spin–orbit coupling a gap in r²SCAN+rVV10 is usually too narrow, so it needn't be nearer the real one than the gap without.", "r²SCAN+rVV10 can choose the wrong magnetic order, or give one to a crystal that really has none."], "caution": "Some of these results are doubtful; see the notes after them.", "values": {"formation_energy_eV_per_atom": -1.868, "energy_above_hull_meV_per_atom": 94, "cohesive_energy_eV_per_atom": 3.69, "band_gap_eV": 1.0, "gap_is_direct": true, "least_direct_gap_eV": 1.0, "density_g_per_cm3": 4.15, "volume_Å3_per_atom": 27.65, "magnetic_order": "ferromagnetic", "kind_of_order_is_decided_in_this_method": false, "net_moment_μB_per_formula_unit": 5.0, "formation_energy_with_spin_orbit_eV_per_atom": -1.853, "band_gap_with_spin_orbit_eV": 0.85, "dimensions_of_bonding": 3, "is_polar": false, "nearest_neighbours_Å": {"Ag–Cl": 2.56, "Na–Cl": 2.65, "Pu–Cl": 2.69}, "neighbours": {"Na": "6 Cl (2 at 2.65, 2 at 2.85 and 2 at 3.27 Å)", "Ag": "4 Cl (2 at 2.56 and 2 at 2.60 Å) [AgCl₄ tetrahedron, angles 102 to 120°]", "Pu": "6 Cl (2 at 2.69, 2 at 2.73 and 2 at 2.75 Å) [PuCl₆ octahedron, angles 83 to 97°]", "Cl1": "2 Pu at 2.73 Å (122° apart)", "Cl2": "1 Ag at 2.60 Å, 1 Pu at 2.75 Å and 2 Na at 2.85 and 3.27 Å", "Cl3": "1 Ag at 2.56 Å, 1 Na at 2.65 Å and 1 Pu at 2.69 Å"}, "shortest_distances_of_other_pairs_Å": {"Na–Ag": 3.43, "Na–Pu": 3.98}, "lowest_mixture_of_other_formulas": [{"formula": "PuCl3", "space_group": "P6_3/m", "share_of_atoms": 0.5, "formation_energy_eV_per_atom": -2.514, "structure_is_from": "the Materials Project"}, {"formula": "AgCl", "space_group": "Fm-3m", "share_of_atoms": 0.25, "formation_energy_eV_per_atom": -0.673, "structure_is_from": "the Materials Project"}, {"formula": "NaCl", "space_group": "Fm-3m", "share_of_atoms": 0.25, "formation_energy_eV_per_atom": -2.147, "structure_is_from": "the Materials Project"}], "energy_above_that_mixture_meV_per_atom": 94}, "structure": {"cell": {"a": 7.469, "b": 12.789, "c": 9.55, "beta": 104.12}, "sites": [["Na", "4e", 0, 0.4435, 0.25], ["Ag", "4e", 0, 0.7117, 0.25], ["Pu", "4a", 0, 0, 0], ["Cl", "4e", 0, 0.1037, 0.25], ["Cl", "8f", 0.1605, 0.4069, 0.9648], ["Cl", "8f", 0.1938, 0.1629, 0.6382]], "relaxed_in": "r²SCAN+rVV10", "before_relaxation": {"source": "a calculated one from the Alexandria database", "space_group": "C2/c", "cell": {"a": 8.034, "b": 12.993, "c": 10.008, "beta": 109.56}, "sites": [["Na", "4e", 0, 0.4259, 0.25], ["Ag", "4e", 0, 0.7147, 0.25], ["Pu", "4a", 0, 0, 0], ["Cl", "4e", 0, 0.0843, 0.25], ["Cl", "8f", 0.1689, 0.4199, 0.947], ["Cl", "8f", 0.1789, 0.1675, 0.6392]]}}, "notes_on_the_results": {"notes": ["Through its 6 Cl, Na shares edges with 2 Na, 1 Ag and 2 Pu, and corners with 4 Ag and 2 Pu. Through its 4 Cl, Ag shares an edge with 1 Na, and corners with 4 Na and 4 Pu. Through its 6 Cl, Pu shares edges with 2 Na, and corners with 2 Na, 4 Ag and 2 Pu (Pu–Cl–Pu 122°).", "The magnetic order is undecided, since the lowest states are too close to rank with confidence.", "The band gap is direct, at Γ. Both edges of the gap belong to the majority spin. r²SCAN puts the filled 5f levels of plutonium too high and the empty ones too low, so the real gap may be much wider than r²SCAN's, as it was by 1.5 to 2 eV in our tests of three dioxides."]}, "run_times": {"relaxation_and_ground_state": ["The learned potential PET-OMat, first guess at the structure, which DFT may not use (16 atoms): 14 s on 4 vCPUs (AMD EPYC).", "r²SCAN+rVV10 single point, 21 runs (spin-polarised): from 29 s (32 atoms, 24 k-points, light settings) to 6.0 min (32 atoms, 48 k-points) on 16 vCPUs, summing to 39 min.", "r²SCAN+rVV10 relaxation, 2 runs (16 atoms, 45 k-points, spin-polarised): 70 s (2 steps) and 5.2 min (13 steps) on 16 vCPUs (AMD EPYC).", "r²SCAN+rVV10 single point with band energies, 3 runs (16 atoms, spin-polarised): from 3.7 min (30 k-points, bands at 13 k-points) to 5.3 min (96 k-points, bands at 106 k-points) on 16 vCPUs (Intel Xeon), summing to 13 min.", "r²SCAN+rVV10+SOC single point with band energies, 2 runs (16 atoms, 30 k-points): 6.6 min (bands at 13 k-points) and 7.3 min (with a search for the band edges over many further k-points) on 16 vCPUs.", "Together these used 19 vCPU-hours."]}}